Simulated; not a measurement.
{"formula": "BaTiSi3O9", "space_group": "P-6c2", "property": "electronic permittivity and Born charges", "method": {"name": "HSE06 perturbation theory, with the ions held, on the structure from r²SCAN", "program": "dft", "known_error": "In our tests of HSE06 on 19 crystals without moments, the electronic permittivity was typically 2% from the measured one, and at worst 35% too low."}, "notes": ["The indices and the reflectance, at normal incidence, hold well below the gap and above the vibrations, and the polarisability is by Clausius and Mossotti's relation. A single permittivity is a mean over directions, and the single index and the reflectance follow from the mean electronic permittivity. The principal indices are listed lowest first, and the birefringence is their spread.", "Tensors have x along a and y in the plane of a and b, and a Born tensor is that of the atom at its site's listed position, with a row for each direction of the field. An element's sites are numbered in the structure's order.", "The structure's stability wasn't tested in HSE06.", "The remaining notes are on the crystal's structure and ground state.", "In a wide-gap oxide of Ti, V, Nb, Ta, Mo or W, the gap in r²SCAN is typically 0 to 15% below the measured edge of absorption, by our tests."], "values": {"electronic_permittivity": 2.99, "refractive_index": 1.73, "principal_refractive_indices": [1.718, 1.718, 1.749], "birefringence": 0.03, "reflectance_below_the_gap": 0.071, "electronic_polarisability_Å3_per_formula_unit": 17.9, "electronic_permittivity_tensor": [[2.95, 0, 0], [0, 2.95, 0], [0, 0, 3.06]], "born_charges_e": [{"site": "Ba", "mean": 2.74, "tensor": [[3.03, 0, 0], [0, 3.03, 0], [0, 0, 2.16]]}, {"site": "Ti", "mean": 5.19, "tensor": [[4.87, 0, 0], [0, 4.87, 0], [0, 0, 5.83]]}, {"site": "Si", "mean": 3.56, "tensor": [[2.9, -0.14, 0], [0.45, 4.01, 0], [0, 0, 3.77]]}, {"site": "O1", "mean": -1.89, "tensor": [[-1.52, 0.61, 0], [0.36, -2.9, 0], [0, 0, -1.26]]}, {"site": "O2", "mean": -2.16, "tensor": [[-1.71, -0.41, 0.8], [-0.53, -2.17, 0.59], [0.93, 0.7, -2.59]]}]}, "measured": ["The measured refractive index is 1.802, for visible light polarised along c (quoted by Fleischer et al., U.S. Geological Survey Bulletin 1627, 1984).", "The measured refractive index is 1.756, for visible light polarised in the basal plane (quoted by Fleischer et al., U.S. Geological Survey Bulletin 1627, 1984).", "An index that is measured with visible or near-infrared light lies above its long-wavelength limit, and the more so the nearer the light is to the gap.", "Measured: refractive index 1.78 (benitoite, at 589 nm, mean over polarisations).", "Measured: refractive index 1.76 (benitoite, at 589 nm, single value).", "Measured: refractive index 1.76 (benitoite, at 589 nm, single listed value).", "Measured: size of the birefringence 0.047 (benitoite, single crystal, at 589 nm).", "Measured: size of the birefringence 0.047 (benitoite, single crystal, natural gem)."], "structure": {"cell": {"a": 6.653, "c": 9.797}, "sites": [["Ba", "2a", 0, 0, 0], ["Ti", "2c", "1/3", "2/3", 0], ["Si", "6k", 0.448, 0.0443, 0.25], ["O", "6k", 0.4124, 0.2723, 0.25], ["O", "12l", 0.0969, 0.421, 0.1131]], "relaxed_in": "r²SCAN", "starting_structure": "a measured one from the Crystallography Open Database"}, "ground_state": {"method": "r²SCAN", "program": "dft", "energy_above_hull_meV_per_atom": 0, "magnetic_order": "none"}, "run_times": {"this_property": ["HSE06 single point (28 atoms, 18 k-points): 40 s on 16 vCPUs (AMD EPYC).", "HSE06 DFPT permittivity and Born charges with their ground state (28 atoms, 18 k-points): 3.7 min on 16 vCPUs (AMD EPYC).", "Together these used 70 vCPU-minutes."]}}